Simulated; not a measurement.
{"formula": "Zn2GaPN4", "space_group": "I-4", "property": "surface energy and band edges", "of": {"face": "(1 1 0)", "termination": "half a plane of ZnGa, with N at 0.23 Å beneath it as cut"}, "method": {"name": "r²SCAN on a slab, with HSE06 for the band edges that are marked so", "program": "dft", "known_error": "In our tests on ten faces, ionisation energies were on average 0.4 eV off in HSE06 and 0.8 in r²SCAN, and up to 1.1 and 1.7 too low (MgO), and seven faces' affinities 0.3 and 0.4 eV off on average, and up to 0.9 and 1.2; the surface energy is untested."}, "notes": ["The band edges are the crystal's own, and leave out the face's states in the gap.", "The cut leaves half of one plane on each side, and a face that ends in a whole plane can have very different values.", "The cut breaks 14.9 Zn–N (2.02 to 2.05 Å) and 7.5 Ga–N (1.93 Å) bonds per nm², for the two new faces together.", "The slab is bare and stoichiometric. A learned potential (PET-OMat) chose its cut and starting positions, from which r²SCAN relaxed it, with its middle held. A reconstruction may have been missed.", "The remaining notes are on the crystal's structure and ground state.", "The gap in r²SCAN is typically 20 to 30% too narrow, by our tests."], "caution": "Some of these results are doubtful; see the notes after them.", "structure": {"cell": {"a": 4.471, "c": 8.479}, "sites": [["Zn", "2a", 0, 0, 0], ["Zn", "2c", 0, 0.5, 0.25], ["Ga", "2b", 0, 0, 0.5], ["P", "2d", 0, 0.5, 0.75], ["N", "8g", 0.2047, 0.2784, 0.6363]], "relaxed_in": "r²SCAN", "starting_structure": "a calculated one from the Alexandria database", "slab": {"atoms": 96, "thickness_A": 19.0, "surface_cell": {"a": 6.32, "b": 8.48, "gamma": 90.0}}}, "values": {"surface_energy_J_per_m2": 2.78, "ionisation_energy_eV": 6.08, "electron_affinity_eV": 3.22, "ionisation_energy_hse06_eV": 6.57, "electron_affinity_hse06_eV": 2.69, "gap_at_face_eV": 1.38, "filled_surface_states_above_valence_top_eV": 0.56, "empty_surface_states_below_conduction_bottom_eV": 0.93, "tensile_surface_stress_averaged_over_directions_N_per_m": 0.0, "outer_atoms_move_out_from_slab_middle_A": {"Zn": -0.27, "Ga": -0.36}}, "ground_state": {"method": "r²SCAN", "program": "dft", "energy_above_hull_meV_per_atom": 12, "magnetic_order": "none"}, "notes_on_the_results": {"notes": ["Another cut of this face, which the learned potential puts about as low or lower, wasn't calculated to the end or failed a check.", "The remaining notes are on the crystal's structure and ground state.", "The crystal lies 12 meV per atom above another structure of this formula, one from our own calculations in space group Pc."]}, "run_times": {"this_property": ["The learned potential PET-OMat, first guess at the structure, which DFT may not use (8 atoms): 13 s on 4 vCPUs (AMD EPYC).", "The learned potential PET-OMat, screening and relaxations of candidate slabs, 4 runs (at most 128 atoms): from 60 s (1 face) to 7.7 min (14 faces) on 16 vCPUs (AMD EPYC), summing to 11 min.", "r²SCAN single point, 25 runs: from 22 s (40 atoms, 25 k-points, cell with vacuum) to 5.2 min (80 atoms, 77 k-points, cell with vacuum) on 16 vCPUs, summing to 33 min.", "r²SCAN single point, 8 runs: from 7 s (8 atoms, 128 k-points) to 29 s (64 atoms, 4 k-points, cell with vacuum) on 4 vCPUs, summing to 2.4 min.", "r²SCAN relaxation in a fixed cell, 11 runs (cell with vacuum): from 12 s (24 atoms, 16 k-points, 5 steps) to 2.5 min (80 atoms, 35 k-points, 5 steps) on 16 vCPUs (AMD EPYC), summing to 9.7 min.", "HSE06 single point with band energies (8 atoms, 5×5×5 k-mesh, bands at 3 k-points): 10 s on 16 vCPUs (AMD EPYC).", "r²SCAN single point with band energies, 2 runs (8 atoms, bands at 1 k-point): 6 s (75 k-points) and 7 s (5×5×5 k-mesh) on 4 vCPUs (Intel Xeon).", "r²SCAN single point with band energies (96 atoms, 12 k-points, bands at 16 k-points, cell with vacuum): 80 s on 16 vCPUs (AMD EPYC).", "HSE06 single point, 4 runs (cell with vacuum): from 4.3 min (24 atoms, 25 k-points) to 39 min (48 atoms, 12 k-points) on 16 vCPUs (AMD EPYC), summing to 80 min.", "Together these used 36 vCPU-hours.", "These runs were for 6 cuts of its faces together."]}}